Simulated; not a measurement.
{"material": "Ruddlesden–Popper Sr₃Ti₂O₇, as a (001) film at +1% biaxial strain", "wanted": "its permittivity, soft modes and gap, as a capacitor's dielectric", "series": ["Ruddlesden–Popper Sr₃Ti₂O₇, as a (001) film under biaxial strain: the strain changes", "Ruddlesden–Popper Srₙ₊₁TiₙO₃ₙ₊₁, as a (001) film at +1% biaxial strain: n changes"], "method": "Plane-wave PAW DFT in VASP 6.6.1 (a patched build, r10), at 0 K and without spin, in a neutral periodic cell, Sr₆Ti₄O₁₄. It has a cutoff of 600 eV, mostly the GW potentials, a correction for Pulay stress, and 16 k-points, moved a quarter of a step off Γ. The learned potential PET-MAD searched for distortions from 33 shaken starts, and PBEsol relaxed its lowest minimum. Each functional relaxed the atoms and the lattice itself, and went on downhill wherever a vibration at Γ was unstable, alone or with a strain, whose stiffness was taken from the learned potential. So only distortions with this cell's period were tried. The film is a bulk cell with no surfaces, which can stretch and shear out of its plane. Its strain is counted from the stress-free cell's lattice in the same functional, made tetragonal at its own volume, and is positive in tension. Force constants are by central differences: along all 69 directions in PBEsol, and along the soft and polar ones (18 in r²SCAN+rVV10 and 17 in the LDA) in the others, with PBEsol's between the rest. Optical permittivities and Born charges are by perturbation theory, which VASP doesn't have for meta-GGAs. So each permittivity that is labelled r²SCAN+rVV10 has that functional's structure and forces, but PBEsol's optical part and Born charges on that structure. For fields of 1 MV/cm, the atoms are relaxed at fixed strain under the field's forces on their zero-field Born charges, with the symmetry that the field leaves. Gaps are on a finer mesh through Γ. A hybrid's is for the r²SCAN+rVV10 structure, as PBEsol's gap there plus the hybrid's change from it on a coarse mesh. The dielectric-dependent hybrid is PBE0 with its share of exact exchange set to 1 over PBEsol's mean optical permittivity there.", "definitions": "Permittivities are relative and at fixed strain, for one domain with classical ions at 0 K, and have no part from moving walls, hopping defects or carriers. a, b and c are the conventional axes of the ideal Ruddlesden–Popper structure, as this cell deforms them. Where it shears them, values along a, b and c are along the three perpendicular directions that lie nearest to them. A mean is a third of the trace. A numerical range is for every force constant being 0.1 eV/Å² stiffer or softer, and a permittivity is given as over a value where a direction that carries a dipole is too flat to resolve. The permittivity between two fields is the change in electric displacement over the change in field, each applied to the relaxed cell. An axis's soft mode is the lowest transverse vibration that gives at least a tenth of the ions' permittivity along it, or else the one that gives most. Where several give about a tenth, a slight change in the forces can change which that is. Even with no strain, a film's plane can split equal vibrations, and so their share. A negative frequency is an imaginary one. A polar distortion is one that allows a polarisation which the ions on their ideal sites wouldn't, and may be only a dopant's off-centring. Shifts are from the nearest ideal sites, less the anions' mean shift. Their polarisation has no part from the electrons, and includes that of the atoms that move around a dopant or vacancy, which isn't ferroelectricity. Space groups hold within 0.012 Å, and coordinations are Hoppe's effective ones. A cell's framework is the bonds of the cations on Ti's sites, up to 1.3 times each one's mean length. The cell counts as its phase while it keeps most of the ideal framework's bonds, gains few others, and keeps roughly its shape, so it may be tilted, distorted, or rebuilt around a dopant.", "known_errors": ["Against measurements, where the first method is judged by marks that were set beforehand. In these checks alone, a cell with any polar distortion counts as having a 1/ε of 0, since none of the measured crystals is ferroelectric.", "1/ε of titanates and KTaO₃ at room temperature, in r²SCAN+rVV10, PBEsol and the LDA: 5 values are off by a mean 46%, 61% and 32%, or with signs −43%, −61% and −12% (mark 20%). That misses. Scored again afterwards, with each polar cell's own permittivity: 5 values are off by a mean 36%, 42% and 32%, or with signs −33%, −41% and −12%.", "1/ε of rutile, titanates and BaZrO₃ under 50 K, in r²SCAN+rVV10, PBEsol and the LDA: 6 values are off by a mean 32%, 49% and 31%, or with signs −27%, −49% and −2.7% (mark 20%). That misses.", "1/ε between undoped oxides or their axes, in r²SCAN+rVV10, PBEsol and the LDA: 20 changes are off by 23%, 24% and 26% of their mean size (mark 50%); the sign is right in 20, 20 and 20 of 20 (mark 80%). That passes. Scored again afterwards, with each polar cell's own permittivity: 20 changes are off by 24%, 26% and 26% of their mean size; the sign is right in 20, 19 and 20 of 20.", "Whether a crystal, alloy or strained film is ferroelectric when cold, in r²SCAN+rVV10, PBEsol and the LDA: it's right in 17, 15 and 17 of 19 (mark 80%). That passes.", "Anatase's soft mode under strain, with no measurement on strained rutile, in r²SCAN+rVV10, PBEsol and the LDA: 3 changes are off by 113%, 121% and 62% of their mean size (mark 50%); the sign is right in 3, 3 and 3 of 3 (mark 100%). That misses.", "SrTiO₃'s permittivity between ±1 MV/cm at room temperature, from a fit that is probably extrapolated, and which of two directions in rutile a field lowers more, in r²SCAN+rVV10, PBEsol and the LDA: 1 value is off by 39%, 54% and 17%, or with signs 39%, 54% and 17% (mark 30%); the sign is right in 1, 1 and 1 of 1 (mark 100%). That misses.", "Undoped oxides' soft modes at room temperature, in r²SCAN+rVV10, PBEsol and the LDA: 11 values are off by a mean 17%, 27% and 15%, or with signs −14%, −27% and −9% (mark 15%). That misses.", "Lattice constants from rutile to RuO₂, IrO₂ and SnO₂, in r²SCAN+rVV10, PBEsol and the LDA: 6 changes are off by 10%, 17% and 16% of their mean size (mark 20%); the sign is right in 6, 6 and 6 of 6 (mark 100%). That passes.", "Undoped oxides' lattice constants at room temperature, in r²SCAN+rVV10, PBEsol and the LDA: 12 values are off by a mean 0.2%, 0.3% and 1.2%, or with signs −0.2%, −0.3% and −1.2% (mark 0.5%). That passes.", "Undoped oxides' optical permittivity, which for the first method is PBEsol's on its structure, in r²SCAN+rVV10, PBEsol and the LDA: 7 values are off by a mean 15%, 16% and 15%, or with signs 15%, 16% and 15% (mark 10%). That misses.", "Undoped oxides' gaps, mostly optical ones, in HSE06, the dielectric-dependent hybrid, r²SCAN+rVV10, PBEsol and the LDA: 18 values are off by a mean 8%, 6%, 29%, 42% and 40%, or with signs −2.6%, 3.0%, −29%, −42% and −40% (mark 10%); 11 changes are off by 38%, 20%, 38%, 48% and 43% of their mean size (mark 50%); the sign is right in 10, 11, 10, 9 and 10 of 11 (mark 80%). That passes.", "A ferroelectric cell's permittivity is that of one frozen domain. So a dopant or strain that makes it more polar can lower it here, and yet raise it at room temperature, by bringing the Curie point nearer. No such permittivity has a check against measurements.", "A finer k-mesh moved a soft mode's force constant by up to 0.1 eV/Å² in rutile, anatase and SrTiO₃, which is about 3% of a permittivity of 100, and 30% of one of 1,000. Equivalent axes can differ by as much. Four cases were repeated whole on finer meshes, which moved their gaps by under 1%.", "In the first 63 repeats in Quantum ESPRESSO, with other potentials, PBEsol's 1/ε differed by a median 3%. Soft crystals differed more: KTaO₃'s permittivity was about 330 here and 2,500 there, and BaO's 109 and 75.", "The learned potential slightly favours polar forms. Of the first 135 cells that were searched again from another seed, two ended lower, by 1 and 4 meV per formula unit. "], "doubts": ["Some of these results are doubtful; see the notes after them."], "static_permittivity_normal_to_the_film": {"r²SCAN+rVV10": 25.9, "PBEsol": 27.0, "LDA": 25.0}, "static_permittivity_along_a_b_c": {"r²SCAN+rVV10": [960, 960, 25.9], "PBEsol": [1010, 1010, 27.0], "LDA": [402, 402, 25.0]}, "mean_static_permittivity": {"r²SCAN+rVV10": 650, "PBEsol": 680, "LDA": 276}, "principal_static_permittivities": {"r²SCAN+rVV10": [25.9, 960, 960], "PBEsol": [27.0, 590, 1420], "LDA": [25.0, 402, 402]}, "optical_permittivity_along_a_b_c": {"PBEsol on the r²SCAN+rVV10 structure": [5.51, 5.51, 5.28], "PBEsol": [5.48, 5.48, 5.28], "LDA": [5.52, 5.52, 5.31]}, "normal to the film": {"static_permittivity's_numerical_range": {"r²SCAN+rVV10": [25.7, 26.2], "PBEsol": [26.7, 27.3], "LDA": [24.8, 25.2]}, "permittivity_between_fields_of_±1_MV_per_cm": {"r²SCAN+rVV10": 25.9, "PBEsol": 27.1, "LDA": 25.0}, "polarisation_gained_in_each_field_uC_per_cm2": {"r²SCAN+rVV10": [2.2, 2.2], "PBEsol": [2.31, 2.31], "LDA": [2.12, 2.12]}, "energy_stored_in_each_field_J_per_cm3": {"r²SCAN+rVV10": [1.1, 1.1], "PBEsol": [1.16, 1.16], "LDA": [1.06, 1.06]}}, "soft_mode_along_a_b_c_per_cm": {"r²SCAN+rVV10": [44, 44, 199], "PBEsol": [34, 34, 192], "LDA": [63, 63, 201]}, "its_share_of_the_ions'_permittivity": {"r²SCAN+rVV10": [0.99, 0.99, 0.29], "PBEsol": [0.7, 0.7, 0.3], "LDA": [0.93, 0.93, 0.29]}, "the_cell's_lowest_and_highest_optical_vibration_per_cm": {"PBEsol": [23, 792]}, "gap_eV": {"r²SCAN+rVV10": 2.28, "PBEsol": 1.89, "LDA": 1.85, "HSE06": 3.41, "dielectric-dependent hybrid": 3.54}, "dielectric-dependent_hybrid's_share_of_exact_exchange": 0.184, "space_group": {"r²SCAN+rVV10": "I4/mmm", "PBEsol": "Fmm2, with a polar distortion", "LDA": "I4/mmm"}, "a_b_c_A": {"r²SCAN+rVV10": [3.929, 3.929, 20.162], "PBEsol": [3.925, 3.925, 20.09], "LDA": [3.888, 3.888, 19.903]}, "angles_deg": {"r²SCAN+rVV10": [90.0, 90.0, 90.0], "PBEsol": [90.0, 90.0, 90.0], "LDA": [90.0, 90.0, 90.0]}, "volume_per_formula_unit_A3": {"r²SCAN+rVV10": 155.66, "PBEsol": 154.77, "LDA": 150.45}, "mean_polar_shift_of_Ti_along_a_b_c_A": {"r²SCAN+rVV10": [0.0, 0.0, 0.0], "PBEsol": [-0.027, 0.027, 0.0], "LDA": [0.0, 0.0, 0.0]}, "polarisation_of_the_ions'_shifts_by_formal_charges_uC_per_cm2": {"r²SCAN+rVV10": 0.0, "PBEsol": 5.0, "LDA": 0.0}, "mean_angle_at_the_anions_that_join_octahedra_deg": {"r²SCAN+rVV10": 178.5, "PBEsol": 177.6, "LDA": 178.4}, "as_a_film": {"normal_along_a_b_c": [0.0, 0.0, 1.0], "mean_stress_in_the_plane_GPa": {"r²SCAN+rVV10": 3.1, "PBEsol": 2.8, "LDA": 3.2}, "energy_over_the_stress-free_cell_meV_per_formula_unit": {"r²SCAN+rVV10": 30.0, "PBEsol": 28.4, "LDA": 31.0}}, "what_explains_them_in_r²SCAN+rVV10": {"by_element": {"Sr": {"mean_bond_A": 2.697, "shortest_bond_A": 2.465, "coordination": 9.7, "largest_shift_A": 0.01, "mean_PBEsol_born_charge_along_a_b_c_e": [2.43, 2.43, 2.69]}, "Ti": {"mean_bond_A": 1.961, "shortest_bond_A": 1.939, "coordination": 6.0, "largest_shift_A": 0.04, "mean_PBEsol_born_charge_along_a_b_c_e": [6.97, 6.97, 5.95]}, "O": {"largest_shift_A": 0.05, "mean_PBEsol_born_charge_along_a_b_c_e": [-3.03, -3.03, -2.85]}}, "framework's_bonds": {"ideal": 24, "lost": 0, "new": 0}, "valence_edge": {"over_the_mean_potential_at_the_oxygen_cores_eV": 122.04, "elements'_shares": {"O": 0.98}}, "conduction_edge": {"over_the_mean_potential_at_the_oxygen_cores_eV": 124.32, "elements'_shares": {"Ti": 0.94}}}, "changes": {"from": "Ruddlesden–Popper Sr₃Ti₂O₇, as a (001) film at 0% biaxial strain", "1000 over the static permittivity normal to the film": {"r²SCAN+rVV10": 2.8, "PBEsol": 3.0, "LDA": 2.9, "methods_agree_on_the_sign": "yes"}, "1000 over the mean static permittivity": {"r²SCAN+rVV10": -8.4, "PBEsol": -5.7, "LDA": -7.5, "methods_agree_on_the_sign": "yes"}, "the permittivity between fields of ±1 MV/cm normal to the film": {"r²SCAN+rVV10": -2.0, "PBEsol": -2.4, "LDA": -2.0, "methods_agree_on_the_sign": "yes"}, "the gap, in eV": {"r²SCAN+rVV10": -0.07, "PBEsol": -0.03, "LDA": -0.06, "HSE06": -0.06, "dielectric-dependent hybrid": -0.07, "methods_agree_on_the_sign": "yes"}}, "r²SCAN+rVV10_structure": {"cell_A": [[3.929, 3.929, 0.0], [3.929, -3.929, 0.0], [-1.965, -1.965, -10.081]], "fractional_positions": {"Sr": "0.1839 0.5000 0.3678; 0.0000 0.5000 0.0000; 0.6839 0.0000 0.3678; 0.3161 0.0000 0.6322; 0.5000 0.0000 0.0000; 0.8161 0.5000 0.6322", "Ti": "0.4023 0.5000 0.8047; 0.0977 0.0000 0.1953; 0.9023 0.0000 0.8047; 0.5977 0.5000 0.1953", "O": "0.1539 0.2500 0.8078; 0.1539 0.7500 0.8078; 0.3062 0.5000 0.6123; 0.3461 0.2500 0.1922; 0.6539 0.2500 0.8078; 0.1938 0.0000 0.3877; 0.8062 0.0000 0.6123; 0.0000 0.0000 0.0000; 0.3461 0.7500 0.1922; 0.6539 0.7500 0.8078; 0.8461 0.7500 0.1922; 0.8461 0.2500 0.1922; 0.6938 0.5000 0.3877; 0.5000 0.5000 0.0000"}}, "notes_on_the_results": {"doubts": ["The cell has a polar distortion in PBEsol but not in r²SCAN+rVV10 and the LDA, so their static permittivities lie on opposite sides of a polar instability.", "In PBEsol the cell is polar, so its permittivity may be a frozen ferroelectric's, and far from that at room temperature.", "In PBEsol and the LDA a vibration is so flat that the space group, and the directions of any tilts or polarisation, aren't settled."]}, "run_times": ["a search with the learned potential PET-MAD, 2 runs (24 atoms): 75 to 78 s each on 16 vCPUs (AMD EPYC).", "PBEsol relaxation in VASP, 4 runs (24 atoms): 229 to 430 s each on 16 vCPUs (AMD EPYC).", "PBEsol forces on displaced atoms in VASP, 5 runs (24 atoms): 895 to 1,053 s each on 16 vCPUs (AMD EPYC).", "r²SCAN+rVV10 relaxation in VASP, 2 runs (24 atoms): 973 to 2,531 s each on 16 vCPUs (AMD EPYC).", "PBEsol permittivity and Born charges by perturbation theory in VASP, 3 runs (24 atoms): 1,152 to 2,142 s each on 16 vCPUs (AMD EPYC).", "r²SCAN+rVV10 forces on displaced atoms in VASP, 7 runs (24 atoms): 697 to 2,254 s each on 16 vCPUs (AMD EPYC, Intel Xeon).", "r²SCAN+rVV10 relaxation under constant forces in VASP (24 atoms): 1,317 s on 16 vCPUs (AMD EPYC).", "r²SCAN+rVV10 levels on a fine mesh in VASP (24 atoms): 652 s on 16 vCPUs (AMD EPYC).", "PBEsol relaxation under constant forces in VASP (24 atoms): 262 s on 16 vCPUs (Intel Xeon).", "PBEsol levels on a fine mesh in VASP, 3 runs (24 atoms): 179 to 201 s each on 16 vCPUs (AMD EPYC).", "LDA relaxation in VASP, 2 runs (24 atoms): 263 to 392 s each on 16 vCPUs (Intel Xeon).", "LDA forces on displaced atoms in VASP, 2 runs (24 atoms): 561 to 796 s each on 16 vCPUs (AMD EPYC, Intel Xeon).", "LDA permittivity and Born charges by perturbation theory in VASP (24 atoms): 1,408 s on 16 vCPUs (AMD EPYC).", "LDA relaxation under constant forces in VASP (24 atoms): 399 s on 16 vCPUs (AMD EPYC).", "LDA levels on a fine mesh in VASP (24 atoms): 172 s on 16 vCPUs (AMD EPYC).", "HSE06 single point in VASP, 2 runs (24 atoms): 457 to 593 s each on 32 vCPUs (AMD EPYC, Intel Xeon).", "dielectric-dependent hybrid single point in VASP (24 atoms): 579 s on 32 vCPUs (AMD EPYC)."]}